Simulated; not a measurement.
{"formula": "MgSbO2Cl", "space_group": "P2_1/m", "property": "band gap", "method": {"name": "HSE06, without phonons or spin–orbit coupling, but for the values that name the coupling", "program": "dft", "known_error": "In our tests on crystals other than halides to which it gave 4 to 6 eV, HSE06 missed 14 measured band gaps by 0.4 eV on average, nearly always too narrow, and 28 edges of absorption by as much, either way."}, "notes": ["HSE06's band edges were sought on its k-mesh, at points where the ground state's bands lie at or near their edges, and where its own levels pointed to a narrower gap. So a place that symmetry doesn't fix is usually taken from those bands, and is only rough.", "The change that spin–orbit coupling makes to the gap is from HSE06 made self-consistent with it.", "Coordinates of k are in the reciprocal axes of the conventional cell."], "structure": {"cell": {"a": 5.718, "b": 3.904, "c": 7.287, "beta": 100.2}, "sites": [["Mg", "2e", 0.1314, 0.25, 0.3965], ["Sb", "2e", 0.1958, 0.25, 0.8985], ["O", "2e", -0.0014, 0.25, 0.6423], ["O", "2e", 0.9665, 0.25, 0.1017], ["Cl", "2e", 0.5271, 0.25, 0.3228]], "relaxed_in": "r²SCAN+rVV10", "starting_structure": "a calculated one, made by putting other elements into a structure from the Materials Project or the Crystallography Open Database and relaxing it with the learned potential PET-OMat"}, "values": {"band_gap_eV": 4.3, "gap_type": "indirect", "valence_top_at": "near k = (0.19, 0, 0.36)", "conduction_bottom_at": "near k = (0.5, 0.35, −0.5)", "least_direct_gap_eV": 4.76, "least_direct_gap_at": "Γ", "band_gap_with_spin_orbit_eV": 4.28, "least_direct_gap_with_spin_orbit_eV": 4.73}, "ground_state": {"method": "r²SCAN+rVV10", "program": "dft", "energy_above_hull_meV_per_atom": 12, "band_gap_eV": 3.64, "band_gap_with_spin_orbit_eV": 3.61, "magnetic_order": "none"}, "run_times": {"this_property": ["HSE06 single point with band energies, 2 runs (10 atoms): 12 s (30 k-points, bands at 2 k-points) and 14 s (36 k-points, bands at 6 k-points) on 16 vCPUs (Intel Xeon).", "HSE06+SOC single point with band energies (10 atoms, 30 k-points, bands at 2 k-points): 62 s on 16 vCPUs (Intel Xeon).", "Together these used 23 vCPU-minutes."]}}